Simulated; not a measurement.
{"formula": "YNi10Si2", "space_group": "P4/nmm", "property": "relaxed structure and formation energy", "method": {"name": "r²SCAN", "program": "dft", "known_error": "On magnetic metals in our tests, it missed measured formation enthalpies by 0.08 eV per atom and volumes by 2% on average. Its competing phases and elements may have used any of our builds. Put on one zero, their energies agreed within 0.13 meV per atom in nine of ten, but about one magnetic run in fifty ended in another state."}, "notes": ["A learned potential took the relaxation's first steps, and DFT finished it. No distortion of lower symmetry was looked for, except any that an order of spins or orbitals brings, so the crystal may be unstable against one.", "The hull is built from a list of measured and predicted phases of these elements, in the same method. Most of those were relaxed by a learned potential and then loosely by DFT, which in a few left the potential's cell as it was.", "In our tests the cohesive energies of 22 transition metals missed by 0.4 eV per atom on average, and a compound carries its elements' errors in proportion.", "The states at the Fermi level are averaged over about 0.1 eV.", "A label such as Ni1 counts that element's sites, in the structure's order.", "The formation energy is relative to hcp Y (ferromagnetic in r²SCAN, unlike the real metal; the moments lower that metal by about 40 meV per Y atom), ferromagnetic fcc Ni and diamond Si.", "Our list of phases has no other structure of this formula, so none was compared."], "caution": "Some of these results are doubtful; see the notes after them.", "values": {"formation_energy_eV_per_atom": -0.408, "energy_above_hull_meV_per_atom": 17, "cohesive_energy_eV_per_atom": 5.02, "band_gap_eV": 0.0, "states_at_fermi_level_per_eV_per_atom": 0.73, "unenhanced_sommerfeld_coefficient_mJ_per_K2_per_mol_of_atoms": 1.72, "density_g_per_cm3": 7.99, "volume_Å3_per_atom": 11.71, "magnetic_order": "antiferromagnetic", "kind_of_order_is_decided_in_this_method": false, "net_moment_μB_per_formula_unit": 0.0, "dimensions_of_bonding": 3, "is_polar": false, "nearest_neighbours_Å": {"Ni–Si": 2.29, "Ni–Ni": 2.36, "Y–Ni": 2.87}, "neighbours": {"Y": "16 Ni at 2.87 to 3.04 Å and 4 Si at 3.15 Å", "Ni1": "2 Si at 2.31 Å, 8 Ni (4 at 2.40 and 4 at 2.46 Å) and 2 Y at 3.04 Å", "Ni2": "2 Si at 2.29 Å, 8 Ni at 2.40 to 2.59 Å and 2 Y at 2.92 and 2.98 Å", "Ni3": "11 Ni at 2.36 to 2.95 Å, 2 Si at 2.51 Å and 1 Y at 2.87 Å", "Si": "10 Ni (4 at 2.29, 2 at 2.31 and 4 at 2.51 Å) and 2 Y at 3.15 Å [icosahedron]"}, "lowest_mixture_of_other_formulas": [{"formula": "YNi9Si2", "space_group": "I4_1/amd", "share_of_atoms": 0.923, "formation_energy_eV_per_atom": -0.46, "structure_is_by_analogy": true}, {"formula": "Ni", "share_of_atoms": 0.077}], "energy_above_that_mixture_meV_per_atom": 17}, "structure": {"origin_choice": 2, "cell": {"a": 8.111, "c": 4.626}, "sites": [["Y", "2c", 0.25, 0.25, 0.2191], ["Ni", "4d", 0, 0, 0], ["Ni", "8i", 0.25, 0.024, 0.7273], ["Ni", "8i", 0.25, 0.6043, 0.2369], ["Si", "4e", 0, 0, 0.5]], "relaxed_in": "r²SCAN", "before_relaxation": {"source": "a guess, made by putting other elements into another crystal's structure, and relaxing or resizing it with learned potentials", "space_group": "P4/nmm", "origin_choice": 2, "cell": {"a": 8.101, "c": 4.63}, "sites": [["Y", "2c", 0.25, 0.25, 0.2187], ["Ni", "4d", 0, 0, 0], ["Ni", "8i", 0.25, 0.0236, 0.7273], ["Ni", "8i", 0.25, 0.6046, 0.2339], ["Si", "4e", 0, 0, 0.5]]}}, "notes_on_the_results": {"notes": ["The relaxed crystal is itself among the listed phases, one built by analogy with a form of TbNi₁₀Si₂.", "The magnetic order is undecided, since the lowest states are too close to rank with confidence. DFT often gives a metal weak moments that the real one lacks, so this one's may not be real."]}, "run_times": {"relaxation_and_ground_state": ["The learned potential PET-OMat, first guess at the structure, which DFT may not use (26 atoms): 11 s on 4 vCPUs (AMD EPYC).", "r²SCAN single point, 2 runs (26 atoms): 37 s (160 k-points, light settings) and 46 s (45 k-points, spin-polarised) on 4 vCPUs (Intel Xeon).", "r²SCAN single point, 44 runs: from 20 s to 8.0 min (both of those: 26 atoms, 160 k-points, spin-polarised, light settings) on 16 vCPUs (Intel Xeon), summing to 1.7 h.", "r²SCAN relaxation, 4 runs (26 atoms): from 19 s (128 k-points, 3 steps) to 3.2 min (300 k-points, spin-polarised, 6 steps) on 16 vCPUs (Intel Xeon), summing to 6.8 min.", "r²SCAN single point with band energies (26 atoms, 300 k-points, bands at 93 k-points, spin-polarised): 2.9 min on 16 vCPUs (Intel Xeon).", "Together these used 31 vCPU-hours."]}}